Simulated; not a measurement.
{"formula": "NH4ZnBr3", "space_group": "P1", "property": "effective masses", "method": {"name": "r²SCAN+rVV10 without spin–orbit coupling or phonons, as the bare bands' conductivity masses, averaged over each edge's carriers at 300 K", "program": "The DFT code and BoltzTraP2 26.3.1", "known_error": "We have no test on bands as narrow as its holes', whose masses depend strongly on the functional, and whose real carriers often hop as small polarons, while in our tests the electrons' masses of 12 semiconductors were 8% off HSE06's."}, "notes": ["A carrier's mass is the harmonic mean over directions.", "The distance to the next band is the least at one k-point, among the states within 0.1 eV of the edge.", "Values are capped at 50 mₑ. A heavier mass is only rough, and the interpolation's noise can make it far too light.", "The remaining notes are on the crystal's structure and ground state.", "The gap in r²SCAN+rVV10 is typically 20 to 30% too narrow, by our tests."], "caution": "The crystal's structure or ground state is in some doubt; see the notes after the results.", "values": {"electron_mass_mₑ": 0.4, "electron_masses_by_direction_mₑ": {"at 19° from c": 0.38, "at 12° from [110]": 0.41, "at 30° from [1−10]": 0.42}, "electron_density_of_states_mass_mₑ": 0.39, "effective_density_of_conduction_states_at_300_K_per_cm3": 6.1e+18, "conduction_bottom_at": "Γ", "distance_to_the_next_conduction_band_eV": 0.81, "hole_mass_mₑ": 5.0, "hole_masses_by_direction_mₑ": {"at 21° from a": 2.0, "at 15° from [1−10]": 10, "normal to the ab plane": "over 50"}, "hole_density_of_states_mass_mₑ": 4.7, "effective_density_of_valence_states_at_300_K_per_cm3": 2.6e+20, "valence_top_at": "Γ", "distance_to_the_next_valence_band_eV": 0.05}, "structure": {"cell": {"a": 6.164, "b": 8.264, "c": 13.984, "alpha": 85.13, "beta": 100.62, "gamma": 89.38}, "sites": [["N", "1a", 0, 0, 0], ["N", "1a", 0.2965, 0.5194, 0.5257], ["N", "1a", 0.664, 0.4494, 0.1425], ["N", "1a", 0.8208, 1.0829, 0.5885], ["H", "1a", -0.185, 0.1518, 0.523], ["H", "1a", 0.0712, 1.0531, 0.0624], ["H", "1a", 0.0733, 0.0422, 0.9433], ["H", "1a", 0.2965, 0.506, 0.453], ["H", "1a", 0.303, 0.4081, 0.5657], ["H", "1a", 0.5384, 0.5279, 0.1487], ["H", "1a", 0.6008, 0.3622, 0.0974], ["H", "1a", 0.7279, 0.3962, 0.2114], ["H", "1a", 0.6843, 1.1079, 0.6181], ["H", "1a", 0.7865, 0.5082, 0.1135], ["H", "1a", 0.4317, 0.5845, 0.5523], ["H", "1a", 0.8233, 0.9611, 0.5779], ["H", "1a", 0.9616, 1.1076, 0.6363], ["H", "1a", 0.8348, 0.0317, 0.9827], ["H", "1a", 1.0209, 0.8752, 1.0099], ["H", "1a", 1.153, 0.5814, 0.5299], ["Zn", "1a", 0.03, 0.6074, 0.8492], ["Zn", "1a", 0.0535, 1.1009, 0.3169], ["Zn", "1a", 0.5048, 0.3221, 0.8124], ["Zn", "1a", 0.5698, 0.7934, 0.3695], ["Br", "1a", 0.2151, 0.2024, 0.1854], ["Br", "1a", 0.3349, 0.9716, 0.4463], ["Br", "1a", 0.3322, 0.6051, 0.2906], ["Br", "1a", 0.3771, 0.602, 0.7858], ["Br", "1a", 0.3546, 0.1724, 0.6763], ["Br", "1a", 0.4885, 0.1837, 0.9665], ["Br", "1a", 0.8, 0.693, 0.5235], ["Br", "1a", 0.7759, 0.9086, 0.2501], ["Br", "1a", 0.87, 0.3089, 0.3837], ["Br", "1a", 0.8929, 0.3452, 0.7943], ["Br", "1a", 0.8577, 0.8583, 0.7871], ["Br", "1a", 1.0933, 0.5912, 0.0239]], "relaxed_in": "r²SCAN+rVV10", "starting_structure": "a calculated one from the Alexandria database"}, "ground_state": {"method": "r²SCAN+rVV10", "program": "dft", "energy_above_hull_meV_per_atom": 12, "magnetic_order": "none"}, "notes_on_the_results": {"notes": ["Holes, whose edge lies at Γ: 2.00 mₑ at 21° from a, 10.5 at 15° from [1−10] and 820 normal to the ab plane, with a harmonic mean of 5.02. Their density-of-states mass, with all bands and valleys, is 4.74 mₑ. At the edge's own wavevector, the next band lies 0.15 eV lower. Among the states within 0.1 eV of the edge, that vertical distance falls to about 0.05 eV.", "The remaining notes are on the crystal's structure and ground state.", "The crystal's relaxation moved far from the starting structure."]}, "run_times": {"this_property": ["r²SCAN+rVV10 single point with band energies, 6 runs (36 atoms, 16 k-points): from 24 s (bands at 1 k-point) to 2.9 min (bands at 320 k-points) on 16 vCPUs (Intel Xeon), summing to 8.4 min.", "BoltzTraP2, band interpolation and Boltzmann transport (36 atoms, 6 bands, 433 irreducible k-points): 4 s on 4 vCPUs (AMD EPYC).", "Together these used 2.2 vCPU-hours."]}}